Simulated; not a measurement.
{"fragment": "Al(CH3CH(CH2)CH3)3F", "formula": "AlC12H27F", "abbreviations": {"CH3CH(CH2)CH3": "isobutyl, C4H9"}, "face": "γ-TiAl(110)", "about": "Part of a network of reactions for the thermal atomic layer deposition of TiAl on itself. The slab was cut from the crystal at rev-vdW-DF2's lattice (a = 2.808, c = 4.064 Å), and is 8.4 Å thick, with its lowest 57% of atoms held and Al outermost. Its indices are those of the usual four-atom cell, whose a is √2 times that one. In rev-vdW-DF2 it had the lowest surface energy, by only 1 to 3%, of 8 endings of 5 low-index faces that aren't polar, each in its smallest cell, at chemical potentials midway between those of the film's equilibria with its two neighbouring solids. In rev-vdW-DF2's tests of this slab with Cl, CO and an adatom, a finer k-mesh than the energies' moved an energy of adsorption by up to 0.02 eV (1.3%), a wider cell (where the site was the same) by 0.02 eV (1.4%), and more held layers by 0.09 eV (6.0%), where the percentages are of those energies' mean size. The film is taken to be this form of the crystal, though it may grow in another, or be amorphous. The clean slab has no moment in rev-vdW-DF2, but r²SCAN+rVV10 has a magnetic state that is 5 meV an atom lower, which isn't used.", "method": "Plane-wave PAW DFT. rev-vdW-DF2 made the structures and vibrations, from starts that learned potentials proposed, and r²SCAN+rVV10, optB88-vdW and RPBE are single points on those structures. optB88-vdW is close kin to rev-vdW-DF2, so their agreement shows little, and RPBE has no dispersion, so it binds large fragments too weakly. A star marks what is adsorbed. Each fragment is alone in its cell on a clean face, where a film that grows is crowded and rough. Energies are electronic, with no zero-point energy unless they say so. The slab is Al64Ti48, with its lowest 64 atoms held, in a cell of 1.83 nm² by 27.5 Å, with a dipole correction. Its k-mesh is 2×2 shifted for structures and 2×2 shifted for energies, which are extrapolated from a Gaussian smearing of 0.2 eV. Each energy had a search for lower electronic states. rev-vdW-DF2's also tested for a magnet, and the other methods have spin only where it found one. Free molecules and solids were relaxed in rev-vdW-DF2 too, in cells and meshes of their own, and each method has one cutoff for them and the slab. Atoms count as bonded within 1.22 times the sum of their covalent radii plus 0.1 Å, and hollows of different stacking aren't told apart. Wavenumbers are with the slab held still, so by the reduced mass the stretch of a bond to one of its atoms is too low, by up to about half where that atom is much the lighter.", "search": "The learned potential PET-MAD relaxed 112 starts, which were made by docking it at random sites. It then tried 96 changes to the lowest. Another learned potential relaxed 144 more starts. DFT relaxed 4 of the proposed structures.", "known_errors": ["Against 9 binding energies of H, O and small molecules on Ru, Rh and Ir, derived from measurements, the mean absolute error was 0.33 eV (29% of the mean size) in rev-vdW-DF2, 0.49 (43%) in r²SCAN+rVV10, 0.33 (29%) in optB88-vdW and 0.29 (25%) in RPBE. In rev-vdW-DF2, all of them were too strong. RPBE's error is mostly that of NH₃ and two alkanes, which it binds too weakly or not at all. In rev-vdW-DF2, 7 differences between them of over 0.2 eV (0.61 on average) were 25% off, and 100% had the right sign. So rev-vdW-DF2 missed our pass mark (0.2 eV and 25%, with differences under 50% off and 85% right in sign). Trends between faces are barely tested. No measured case had a halogen, a precursor or a large ligand, or was on Mo or a compound.", "In all 26 whole reactions that were checked against tabulated enthalpies (of metal halides, carbonyls and RuO₄), all four methods put the way from the gaseous precursor to the film too far uphill, by a mean 1.6 to 1.9 eV a molecule (47% to 57% of the mean size). Their spread doesn't show this error, and how it's shared among the steps is unknown.", "A random 75 early fragments were searched again, about three times as hard and from another seed. In rev-vdW-DF2 that found a state over 0.1 eV lower (3% of a mean formation energy) in 6 of them, by at most 0.8 eV. The larger ones among them had had about 50 to 65 starts on PET-MAD, where later ones have 112."], "first_starts_that_became_something_else_on_PET-MAD": {"Al(CH3CH(CH2)CH3)2F* + CH3CH(CH2)CH3*": 15, "Al(CH3CH(CH2)CH3)F* + 2 CH3CH(CH2)CH3*": 5, "Al(CH3CH(CH2)CH3)2* + CH3CH(CH2)CH3* + F*": 3, "Al(CH3CH(CH2)CH3)3* + F*": 1}, "formation_energy_eV": {"reaction": "Al(solid) + 12 CH4(g) + HF(g) → Al(CH3CH(CH2)CH3)3F* + 11 H2(g)", "rev-vdW-DF2": 4.61, "r²SCAN+rVV10": 5.41, "optB88-vdW": 4.03, "RPBE": 8.19, "range": "4.16 eV, 75% of their mean size (1.38 eV without RPBE)", "signs": "agree"}, "in_rev-vdW-DF2": {"bonded": "C to 1 Al; F to 1 Al", "bonds_to_the_slab_Å": {"C15–Al(s)": [2.55], "F41–Al(s)": [1.83]}, "own_bonds_Å": {"Al1–C2": 2.0, "C2–C5": 1.54, "C5–C7": 1.53, "C5–C11": 1.53, "Al1–C15": 2.05, "C15–C18": 1.52, "C18–C20": 1.53, "C18–C24": 1.53, "Al1–C28": 1.99, "C28–C31": 1.54, "C31–C33": 1.53, "C31–C37": 1.53, "Al1–F41": 1.88}, "bader_charge_e": -1.05, "bader_charges_e": {"Al1": 2.32, "C2": -0.64, "C5": 0.08, "C7": 0.01, "C11": 0.02, "C15": -0.65, "C18": 0.08, "C20": 0.03, "C24": 0.03, "C28": -0.66, "C31": 0.1, "C33": 0.02, "C37": 0.01, "F41": -0.96}, "work_function_eV": {"clean": 4.27, "with_it": 4.49}, "largest_move_of_a_slab_atom_Å": 0.18, "poses_and_their_eV_above_it_on_the_structures_mesh": [["C to 1 Al; F to 1 Al", 0.0], ["F to 1 Al", 0.03], ["F to 1 Al", 0.08]], "structure_Å": "Al1 0.00 0.00 3.58; C2 -1.35 -1.41 4.02; H3 -0.92 -2.40 3.76; H4 -1.49 -1.43 5.12; C5 -2.74 -1.29 3.37; H6 -2.58 -1.26 2.26; C7 -3.63 -2.50 3.67; H8 -4.60 -2.43 3.15; H9 -3.14 -3.44 3.36; H10 -3.82 -2.57 4.75; C11 -3.45 0.01 3.75; H12 -3.62 0.05 4.84; H13 -4.43 0.09 3.25; H14 -2.86 0.90 3.47; C15 1.61 -0.79 2.60; H16 1.00 -1.44 1.92; H17 1.99 0.11 2.07; C18 2.75 -1.60 3.21; H19 3.40 -2.01 2.39; C20 3.66 -0.71 4.06; H21 4.07 0.12 3.47; H22 4.51 -1.29 4.46; H23 3.11 -0.28 4.91; C24 2.23 -2.81 3.99; H25 1.60 -3.44 3.35; H26 3.06 -3.42 4.37; H27 1.62 -2.48 4.85; C28 0.29 1.45 4.92; H29 -0.63 1.50 5.53; H30 1.06 1.05 5.61; C31 0.69 2.88 4.52; H32 0.92 3.45 5.44; C33 -0.47 3.62 3.82; H34 -0.73 3.13 2.87; H35 -1.37 3.62 4.45; H36 -0.20 4.66 3.61; C37 1.94 2.90 3.64; H38 2.78 2.39 4.12; H39 1.75 2.40 2.67; H40 2.26 3.94 3.42; F41 -0.64 0.80 2.00; Al(s) 1.75 -0.76 0.06; Al(s) -0.60 0.90 0.18"}, "run_times": ["a search for a fragment's poses with the learned potential PET-MAD (153 atoms): 2,115 s on 16 vCPUs (AMD EPYC).", "relaxations with a learned potential, and not DFT (153 atoms): 60 s on one shared H100.", "rev-vdW-DF2 relaxation of a slab, 5 runs (112 to 153 atoms): 58 to 1,091 s each on 16 vCPUs (AMD EPYC, Intel Xeon).", "rev-vdW-DF2 single point on a slab, with a search for lower electronic states, 4 runs (112 to 153 atoms): 32 to 910 s each on 16 vCPUs (AMD EPYC, Intel Xeon).", "r²SCAN+rVV10 single point on a slab, with a search for lower electronic states, 2 runs (112 to 153 atoms): 96 to 148 s each on 16 vCPUs (AMD EPYC).", "optB88-vdW single point on a slab, with a search for lower electronic states, 2 runs (112 to 153 atoms): 53 to 73 s each on 16 vCPUs (AMD EPYC).", "RPBE single point on a slab, with a search for lower electronic states, 2 runs (112 to 153 atoms): 35 to 118 s each on 16 vCPUs (AMD EPYC, Intel Xeon).", "rev-vdW-DF2 force constants of an adsorbate by finite differences in the DFT code, 7 runs (153 atoms): 889 to 2,748 s each on 16 vCPUs (AMD EPYC, Intel Xeon)."]}